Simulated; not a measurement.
{"subject": "A step of wet etching: the Si–O bond of Si(OSiH₃)₂Cl–OSiH₃, attacked in water by water, helped by H₃PO₄, with 3 further water molecules", "context": "The cluster is a free molecule that stands for one site of SiO₂, with no lattice to hold it. The etchant is met in hot phosphoric acid. Clusters and etchants are crossed systematically, so this needn't be a workable etch, and one step's rate isn't a film's etch rate.", "cluster_smiles": "[SiH3]O[Si:1](Cl)(O[SiH3])[O:2][SiH3]", "etchant_smiles": "[OH2:3].OP(O)(O)=O", "numbered_atoms": "1 is the centre, 2 leaves it, and 3 or an atom like it attacks. Protons on N, O, S and halogens are free to move, so the names are of the starting forms.", "total_charge": 0, "method": {"search": "A learned potential (OrbMol-v2), with a correction for the solvent that we fitted to DFT, searched at random for the complexes, intermediates and saddles, with protons passing directly or by way of the other molecules. It kept only paths on which the named etchant breaks the named bond, though a water may bind the centre too, and which leave the cluster's other bonds whole. So an attack by another of the molecules, on another bond or on a capping group may be faster. Most of that search ran on a quicker network that we taught to copy the potential, which then refined the lowest. All structures are closed shells, so no path by way of radicals, or of the solid's own electrons and holes, was searched.", "structures_and_vibrations": "B3LYP-D4 in PySCF, in a C-PCM continuum of water with SMD's radii (but at least 2 Å for metals), then converged the lowest candidates, followed each saddle downhill to both its ends by relaxations in short steps, and gave the vibrations, by differences of its forces. Its basis is def2-SVP on H to F, and def2-TZVP on heavier atoms without the main groups' f functions, with diffuse functions on N, chalcogens and halogens. Every structure, vibration and energy here is from DFT or beyond. ", "energies": "Final energies are single points by PySCF, in the def2-TZVPD basis with density fitting, in SMD's continuum of water at 25 °C, with SMD18's radii for Br and I and at least 2 Å for each metal. Elements past Kr have def2's scalar-relativistic core potentials, and there is no other relativity, no spin–orbit coupling and no counterpoise correction. The second continuum is C-PCM, with 1.2 times the van der Waals radii (1.32 Å for H, and at least 2.4 Å for metals) and no surface tensions. The values in a vacuum are on the same structures. There most ions with two or more negative charges don't bind their last electrons, which only the basis holds in. CCSD(T) is a composite estimate of its basis limit in a vacuum, with ωB97M-V's solvation energy added: Hartree–Fock in quadruple zeta, MP2's correlation extrapolated from triple and quadruple zeta (both by PySCF), and Psi4's DLPNO-CCSD(T) less its local MP2 in triple zeta, with its normal cut-offs, but for a tight one on pairs and looser ones on triples. The bases are jun-cc-pV(n+d)Z for H, B to F and Al to Cl, cc-pwCVnZ for the d block, and aug-cc-pwCVnZ less its highest diffuse shell for the heavier p block, with core potentials from Cu on. The d block's outer cores and the heavier p block's d shells are correlated, and other cores are frozen. On 14 small reactions of ours, the local approximation was 0.014 eV (0.6% of their mean size) from canonical CCSD(T) on average, and at most 0.04 eV (3%), and bound every complex a little too weakly.", "charges_and_bond_orders": "Charges, Wiberg's bond orders (both in intrinsic atomic orbitals) and frontier levels are ωB97M-V's in SMD. Atoms are numbered by their lines in that point's own structure, and angles are in degrees.", "free_energies": "A free energy adds to each method's energy the zero-point and thermal terms of a rigid rotor and harmonic oscillator, with Grimme's free-rotor entropy for soft modes, at 1 mol/L. Each state is the lowest arrangement that was found for it, with no symmetry number or entropy of conformers, so values are for one bond. Changes of conformer and of hydrogen bonds, the moves of protons away from an intermediate's centre or within the reactants' and products' complexes, and a metal's uptake of water are all taken to be fast.", "barriers_and_rates": "The barrier is the largest rise in free energy along the path, from the separate reactants, their complex, or any intermediate that is reached before that rise's top. B3LYP-D4, with estimated thermal terms, judges which minima off the path are so reached. But where such a minimum seemed deep enough to raise the barrier, and its way in lay within about 30 kJ/mol of that top, ωB97M-V at 25 °C settles it for all methods. Every method's barrier is along the path that is lowest by ωB97M-V, which needn't be its own lowest. Rates are Eyring's, with no tunnelling or recrossing. The continuum is that of pure water at 25 °C at every temperature, which is a rough stand-in for a hot or concentrated bath, and its own entropy is counted in the energy. Bringing molecules together costs a gas's entropy here, so a barrier from the separate reactants probably grows too fast with temperature, by roughly 15 kJ/mol in 100 K, and these rates give no reliable activation energy."}, "known_errors": "These calculations missed their check against measurements, in every method. On 31 measured rates of molecules in water, ωB97M-V's barriers are 13 kJ/mol (17%) off on average, which is over a hundredfold in rate. It orders 49 of 53 clearly different pairs of molecules' rates rightly, but its differences are about as far off as the measured ones are large. Against 19 etch rates of Si, Ge and their compounds, each taken as one site's barrier, it's 27 kJ/mol (30%) off, and orders only 16 of 21 clear pairs rightly, so it doesn't predict selectivities. Its 22 activation energies are 30 kJ/mol (51%) too low on average. No molecule tested an oxidation, fluoride's attack on Si, or any bond of Si or Ge but Si–O, and nothing tested HfO₂, ZrO₂, a low-k film or any III–V compound but AlN. For Si–O bonds, ωB97M-V's barriers are 13 kJ/mol (19%) too high on average for four methylsiloxanes with H₃O⁺ and OH⁻, but 30 (30%) too low against six etch rates of silica. Water's own path also runs in such a bath, so a barrier above water's doesn't mean that this etchant slows the step. In our own tests, three new searches in place of the one, with an earlier and less thorough way of following them up, moved 102 barriers by 4 kJ/mol (6%) on average, 13 of them by over 10, and by at most 26. Converging and vibrating the structures again in a triple-zeta basis on every atom moved 21 smaller cases' barriers by 1.2 kJ/mol (1.4%) on average, and by at most 4. The forces leave out the grid's response. Adding it, on a finer grid, moved 34 structures' free energies by 0.3 kJ/mol on average (0.4% of a typical barrier), and by at most 3.", "separate_reactants": {"about": "The zero of every level is the cluster alone at 1 mol/L, and the etchant together with its waters at 1 mol/L, each in the continuum.", "cluster": {"centre": "Si3", "centre's_charge": 1.79, "centre's_neighbours": [{"atoms": "Si3–O7", "group": "O(Si), which leaves", "length_ang": 1.606, "bond_order": 0.75, "charge": -1.01, "hydrogen_bonds_accepted": 0}, {"atoms": "Si3–O2", "group": "O(Si)", "length_ang": 1.607, "bond_order": 0.74, "charge": -1.01, "hydrogen_bonds_accepted": 0, "angle_from_the_leaving_atom": 111}, {"atoms": "Si3–Cl4", "group": "Cl", "length_ang": 2.071, "bond_order": 0.84, "charge": -0.37, "hydrogen_bonds_accepted": 0, "angle_from_the_leaving_atom": 109}, {"atoms": "Si3–O5", "group": "O(Si)", "length_ang": 1.607, "bond_order": 0.75, "charge": -1.01, "hydrogen_bonds_accepted": 0, "angle_from_the_leaving_atom": 109}], "highest_filled_eV": -11.166, "lowest_empty_eV": 0.632, "imaginary_modes_counted_as_real_per_cm": ["17i", "7i"]}, "etchant_with_its_waters": {"molecules": "H₃PO₄ + 4 H₂O", "highest_filled_eV": -11.133}}, "mechanism": "associative: the centre takes a new group, and the bond breaks afterwards", "lowest_path_found": [{"point": "the reactants' complex", "molecules": "Si₄H₉O₃Cl + H₃PO₄ + 4 H₂O", "free_energy_at_25_C_kJ_per_mol": {"ωB97M-V": 30.5, "PBE0-D3(BJ)": 29.7, "r²SCAN-D4": 28.2, "LC-ωPBE-D3(BJ)": 26.9, "ωB97M-V in C-PCM": 36.0}, "energy_without_thermal_terms_by_ωB97M-V_kJ_per_mol": -43.2, "centre": "Si3", "centre's_charge": 1.78, "centre's_neighbours": [{"atoms": "Si3–O7", "group": "O(Si), which leaves", "length_ang": 1.596, "bond_order": 0.76, "charge": -1.0, "hydrogen_bonds_accepted": 0}, {"atoms": "Si3–O2", "group": "O(Si)", "length_ang": 1.622, "bond_order": 0.72, "charge": -1.0, "hydrogen_bonds_accepted": 1, "angle_from_the_leaving_atom": 110}, {"atoms": "Si3–Cl4", "group": "Cl", "length_ang": 2.073, "bond_order": 0.84, "charge": -0.37, "hydrogen_bonds_accepted": 0, "angle_from_the_leaving_atom": 108}, {"atoms": "Si3–O5", "group": "O(Si)", "length_ang": 1.603, "bond_order": 0.75, "charge": -1.0, "hydrogen_bonds_accepted": 0, "angle_from_the_leaving_atom": 112}]}, {"point": "saddle 1", "what": "Between the two ends of its descents, Si3–O9 forms.", "unstable_mode_per_cm": "136i", "that_mode_mostly_changes": ["Si3–O9"], "free_energy_at_25_C_kJ_per_mol": {"ωB97M-V": 52.0, "PBE0-D3(BJ)": 55.6, "r²SCAN-D4": 52.3, "LC-ωPBE-D3(BJ)": 51.9, "ωB97M-V in C-PCM": 54.8}, "energy_without_thermal_terms_by_ωB97M-V_kJ_per_mol": -17.6, "centre": "Si3", "centre's_charge": 1.76, "centre's_neighbours": [{"atoms": "Si3–O7", "group": "O(Si), which leaves", "length_ang": 1.61, "bond_order": 0.76, "charge": -1.0, "hydrogen_bonds_accepted": 0}, {"atoms": "Si3–O2", "group": "O(Si)", "length_ang": 1.616, "bond_order": 0.74, "charge": -1.0, "hydrogen_bonds_accepted": 0, "angle_from_the_leaving_atom": 121}, {"atoms": "Si3–Cl4", "group": "Cl", "length_ang": 2.175, "bond_order": 0.69, "charge": -0.44, "hydrogen_bonds_accepted": 0, "angle_from_the_leaving_atom": 99}, {"atoms": "Si3–O5", "group": "O(Si)", "length_ang": 1.633, "bond_order": 0.7, "charge": -0.99, "hydrogen_bonds_accepted": 1, "angle_from_the_leaving_atom": 115}, {"atoms": "Si3–O9", "group": "OH₂", "length_ang": 2.276, "bond_order": 0.2, "charge": -0.7, "hydrogen_bonds_accepted": 1, "angle_from_the_leaving_atom": 80}], "other_imaginary_modes_counted_as_real_per_cm": ["68i"]}, {"point": "intermediate 1", "what": "an adduct", "molecules": "Si₄H₁₁O₄Cl + H₃PO₄ + 3 H₂O", "free_energy_at_25_C_kJ_per_mol": {"ωB97M-V": 41.0, "PBE0-D3(BJ)": 43.9, "r²SCAN-D4": 39.7, "LC-ωPBE-D3(BJ)": 40.1, "ωB97M-V in C-PCM": 43.9}, "energy_without_thermal_terms_by_ωB97M-V_kJ_per_mol": -30.1, "centre": "Si3", "centre's_charge": 1.79, "centre's_neighbours": [{"atoms": "Si3–O7", "group": "O(Si), which leaves", "length_ang": 1.647, "bond_order": 0.69, "charge": -1.0, "hydrogen_bonds_accepted": 1}, {"atoms": "Si3–O2", "group": "O(Si)", "length_ang": 1.621, "bond_order": 0.74, "charge": -1.0, "hydrogen_bonds_accepted": 0, "angle_from_the_leaving_atom": 117}, {"atoms": "Si3–Cl4", "group": "Cl", "length_ang": 2.415, "bond_order": 0.46, "charge": -0.56, "hydrogen_bonds_accepted": 0, "angle_from_the_leaving_atom": 89}, {"atoms": "Si3–O5", "group": "O(Si)", "length_ang": 1.624, "bond_order": 0.74, "charge": -1.0, "hydrogen_bonds_accepted": 0, "angle_from_the_leaving_atom": 119}, {"atoms": "Si3–O15", "group": "OH₂", "length_ang": 1.835, "bond_order": 0.44, "charge": -0.7, "hydrogen_bonds_accepted": 1, "angle_from_the_leaving_atom": 93}], "imaginary_modes_counted_as_real_per_cm": ["80i"]}, {"point": "saddle 2", "what": "Between the two ends of its descents, H30 moves from O12 to O7 and H35 moves from O9 to O14.", "unstable_mode_per_cm": "814i", "that_mode_mostly_changes": ["O9–H35", "O14–H35", "O7–H30", "O12–H30"], "free_energy_at_25_C_kJ_per_mol": {"ωB97M-V": 70.5, "PBE0-D3(BJ)": 65.9, "r²SCAN-D4": 58.1, "LC-ωPBE-D3(BJ)": 65.3, "ωB97M-V in C-PCM": 68.8}, "energy_without_thermal_terms_by_ωB97M-V_kJ_per_mol": 14.2, "centre": "Si3", "centre's_charge": 1.78, "centre's_neighbours": [{"atoms": "Si3–O7", "group": "O(Si), which leaves", "length_ang": 1.813, "bond_order": 0.46, "charge": -0.91, "hydrogen_bonds_accepted": 1}, {"atoms": "Si3–O2", "group": "O(Si)", "length_ang": 1.639, "bond_order": 0.7, "charge": -1.0, "hydrogen_bonds_accepted": 0, "angle_from_the_leaving_atom": 88}, {"atoms": "Si3–Cl4", "group": "Cl", "length_ang": 2.317, "bond_order": 0.56, "charge": -0.54, "hydrogen_bonds_accepted": 0, "angle_from_the_leaving_atom": 176}, {"atoms": "Si3–O5", "group": "O(Si)", "length_ang": 1.63, "bond_order": 0.72, "charge": -1.01, "hydrogen_bonds_accepted": 0, "angle_from_the_leaving_atom": 93}, {"atoms": "Si3–O9", "group": "OH", "length_ang": 1.684, "bond_order": 0.65, "charge": -0.78, "hydrogen_bonds_accepted": 1, "angle_from_the_leaving_atom": 89}], "other_changing_bonds": [{"atoms": "O7–H30", "length_ang": 1.206, "bond_order": 0.4}, {"atoms": "O9–H35", "length_ang": 1.22, "bond_order": 0.39}, {"atoms": "O12–H30", "length_ang": 1.197, "bond_order": 0.42}, {"atoms": "O14–H35", "length_ang": 1.194, "bond_order": 0.43}], "other_imaginary_modes_counted_as_real_per_cm": ["347i"]}, {"point": "intermediate 2", "what": "an adduct", "molecules": "Si₄H₁₁O₄Cl + H₃PO₄ + 3 H₂O", "free_energy_at_25_C_kJ_per_mol": {"ωB97M-V": 45.5, "PBE0-D3(BJ)": 44.9, "r²SCAN-D4": 42.3, "LC-ωPBE-D3(BJ)": 44.0, "ωB97M-V in C-PCM": 44.5}, "energy_without_thermal_terms_by_ωB97M-V_kJ_per_mol": -23.5, "centre": "Si3", "centre's_charge": 1.78, "centre's_neighbours": [{"atoms": "Si3–O7", "group": "OH(Si), which leaves", "length_ang": 1.855, "bond_order": 0.41, "charge": -0.84, "hydrogen_bonds_accepted": 0}, {"atoms": "Si3–O2", "group": "O(Si)", "length_ang": 1.635, "bond_order": 0.7, "charge": -1.0, "hydrogen_bonds_accepted": 0, "angle_from_the_leaving_atom": 87}, {"atoms": "Si3–Cl4", "group": "Cl", "length_ang": 2.341, "bond_order": 0.53, "charge": -0.53, "hydrogen_bonds_accepted": 0, "angle_from_the_leaving_atom": 178}, {"atoms": "Si3–O5", "group": "O(Si)", "length_ang": 1.63, "bond_order": 0.72, "charge": -1.01, "hydrogen_bonds_accepted": 0, "angle_from_the_leaving_atom": 90}, {"atoms": "Si3–O9", "group": "OH", "length_ang": 1.652, "bond_order": 0.72, "charge": -0.86, "hydrogen_bonds_accepted": 1, "angle_from_the_leaving_atom": 89}]}, {"point": "saddle 3", "what": "Between the two ends of its descents, Si3–O7 breaks.", "unstable_mode_per_cm": "126i", "that_mode_mostly_changes": ["Si3–O7"], "free_energy_at_25_C_kJ_per_mol": {"ωB97M-V": 56.7, "PBE0-D3(BJ)": 59.9, "r²SCAN-D4": 56.8, "LC-ωPBE-D3(BJ)": 57.2, "ωB97M-V in C-PCM": 57.1}, "energy_without_thermal_terms_by_ωB97M-V_kJ_per_mol": -12.1, "centre": "Si3", "centre's_charge": 1.76, "centre's_neighbours": [{"atoms": "Si3–O7", "group": "OH(Si), which leaves", "length_ang": 2.296, "bond_order": 0.19, "charge": -0.87, "hydrogen_bonds_accepted": 0}, {"atoms": "Si3–O2", "group": "O(Si)", "length_ang": 1.629, "bond_order": 0.72, "charge": -1.0, "hydrogen_bonds_accepted": 1, "angle_from_the_leaving_atom": 82}, {"atoms": "Si3–Cl4", "group": "Cl", "length_ang": 2.157, "bond_order": 0.72, "charge": -0.44, "hydrogen_bonds_accepted": 0, "angle_from_the_leaving_atom": 178}, {"atoms": "Si3–O5", "group": "O(Si)", "length_ang": 1.618, "bond_order": 0.73, "charge": -1.0, "hydrogen_bonds_accepted": 0, "angle_from_the_leaving_atom": 79}, {"atoms": "Si3–O17", "group": "OH", "length_ang": 1.636, "bond_order": 0.75, "charge": -0.86, "hydrogen_bonds_accepted": 1, "angle_from_the_leaving_atom": 82}], "other_imaginary_modes_counted_as_real_per_cm": ["14i"]}, {"point": "the products' complex", "molecules": "Si₃H₇O₃Cl + H₃PO₄ + SiH₄O + 3 H₂O", "free_energy_at_25_C_kJ_per_mol": {"ωB97M-V": 44.1, "PBE0-D3(BJ)": 38.7, "r²SCAN-D4": 39.8, "LC-ωPBE-D3(BJ)": 40.4, "ωB97M-V in C-PCM": 51.4}, "energy_without_thermal_terms_by_ωB97M-V_kJ_per_mol": -27.2, "centre": "Si3", "centre's_charge": 1.79, "centre's_neighbours": [{"atoms": "Si3–O7", "group": "OH(Si), which leaves", "length_ang": 3.45, "bond_order": 0, "charge": -0.87, "hydrogen_bonds_accepted": 1}, {"atoms": "Si3–O2", "group": "O(Si)", "length_ang": 1.597, "bond_order": 0.76, "charge": -1.0, "hydrogen_bonds_accepted": 0}, {"atoms": "Si3–Cl4", "group": "Cl", "length_ang": 2.078, "bond_order": 0.83, "charge": -0.38, "hydrogen_bonds_accepted": 0}, {"atoms": "Si3–O5", "group": "O(Si)", "length_ang": 1.609, "bond_order": 0.74, "charge": -1.01, "hydrogen_bonds_accepted": 0}, {"atoms": "Si3–O17", "group": "OH", "length_ang": 1.622, "bond_order": 0.74, "charge": -0.88, "hydrogen_bonds_accepted": 1}]}], "barrier": {"at_25_C_kJ_per_mol": {"ωB97M-V": 70.5, "PBE0-D3(BJ)": 65.9, "r²SCAN-D4": 58.1, "LC-ωPBE-D3(BJ)": 65.3, "ωB97M-V in C-PCM": 68.8}, "range_over_the_methods_kJ_per_mol": 12.4, "that_range_as_percent_of_ωB97M-V's_barrier": 18, "by_ωB97M-V_it_runs": "from the separate reactants to saddle 2", "its_parts_by_ωB97M-V_kJ_per_mol": {"energy_in_a_vacuum": -20.3, "the_continuum": 34.5, "zero_point_energy": -10.0, "thermal_enthalpy": -2.6, "minus_T_times_entropy": 69.0}, "the_same_rise_by_the_structures'_B3LYP-D4_kJ_per_mol": 74.3}, "rates": [{"celsius": 25, "barrier_by_ωB97M-V_kJ_per_mol": 70.5, "log10_of_the_rate_per_second_with_1_mol_per_L_of_etchant": {"ωB97M-V": 0.4, "PBE0-D3(BJ)": 1.2, "r²SCAN-D4": 2.6, "LC-ωPBE-D3(BJ)": 1.3, "ωB97M-V in C-PCM": 0.7}, "log10_of_the_dilute_rate_constant_from_the_separate_reactants_by_ωB97M-V_L_per_mol_s": 0.4}, {"celsius": 80, "barrier_by_ωB97M-V_kJ_per_mol": 82.9, "log10_of_the_rate_per_second_with_1_mol_per_L_of_etchant": {"ωB97M-V": 0.6, "PBE0-D3(BJ)": 1.3, "r²SCAN-D4": 2.4, "LC-ωPBE-D3(BJ)": 1.4, "ωB97M-V in C-PCM": 0.9}}, {"celsius": 160, "barrier_by_ωB97M-V_kJ_per_mol": 100.6, "log10_of_the_rate_per_second_with_1_mol_per_L_of_etchant": {"ωB97M-V": 0.8, "PBE0-D3(BJ)": 1.4, "r²SCAN-D4": 2.3, "LC-ωPBE-D3(BJ)": 1.4, "ωB97M-V in C-PCM": 1.0}}], "other_minima": [{"point": "intermediate 3", "what": "an adduct", "molecules": "Si₄H₁₂PO₇Cl + 4 H₂O", "free_energy_at_25_C_kJ_per_mol": {"ωB97M-V": 27.4, "PBE0-D3(BJ)": 27.3, "r²SCAN-D4": 24.9, "LC-ωPBE-D3(BJ)": 26.5, "ωB97M-V in C-PCM": 31.6}, "energy_without_thermal_terms_by_ωB97M-V_kJ_per_mol": -47.4, "centre": "Si3", "centre's_charge": 1.8, "centre's_neighbours": [{"atoms": "Si3–O7", "group": "O(Si), which leaves", "length_ang": 1.637, "bond_order": 0.71, "charge": -1.0, "hydrogen_bonds_accepted": 1}, {"atoms": "Si3–O2", "group": "O(Si)", "length_ang": 1.629, "bond_order": 0.73, "charge": -1.0, "hydrogen_bonds_accepted": 0, "angle_from_the_leaving_atom": 120}, {"atoms": "Si3–Cl4", "group": "Cl", "length_ang": 2.477, "bond_order": 0.42, "charge": -0.6, "hydrogen_bonds_accepted": 0, "angle_from_the_leaving_atom": 87}, {"atoms": "Si3–O5", "group": "O(Si)", "length_ang": 1.643, "bond_order": 0.7, "charge": -0.99, "hydrogen_bonds_accepted": 1, "angle_from_the_leaving_atom": 120}, {"atoms": "Si3–O10", "group": "O(P)", "length_ang": 1.779, "bond_order": 0.49, "charge": -0.96, "hydrogen_bonds_accepted": 0, "angle_from_the_leaving_atom": 94}], "imaginary_modes_counted_as_real_per_cm": ["28i"]}], "net_reaction": {"about": "That bond's reaction with the neutral reagent, between separate molecules in the continuum with no explicit water, each at 1 mol/L but for water, which is pure. Against eight measured equilibria, ωB97M-V's net reactions are 28 kJ/mol (109%) too favourable for the four in which HF replaces a borate's OH, and 6 (47%) off on average for the rest.", "smiles": "O + [SiH3]O[Si](Cl)(O[SiH3])O[SiH3] >> O[SiH3] + O[Si](Cl)(O[SiH3])O[SiH3]", "free_energy_at_25_C_kJ_per_mol": {"ωB97M-V": 7.6, "PBE0-D3(BJ)": 8.4, "r²SCAN-D4": 6.4, "LC-ωPBE-D3(BJ)": 10.5, "CCSD(T)": 10.2, "ωB97M-V in C-PCM": 8.2}, "energy_without_thermal_terms_by_ωB97M-V_kJ_per_mol": 18.1}, "other_saddles_or_held_points": {"about": "These are the structures' own B3LYP-D4 energies, with no thermal terms, above the reactants' complex. None is on the paths above.", "list": [{"between": ["the reactants' complex", "intermediate 3"], "is_a_saddle": true, "energy_kJ_per_mol": 31.1, "changing_bonds_ang": ["Si–O 2.25"]}, {"between": ["intermediate 2", "a side reaction's product"], "is_a_saddle": true, "energy_kJ_per_mol": 37.7, "changing_bonds_ang": ["Si–Cl 2.33", "O–H 1.13", "O–H 1.28"]}, {"between": ["intermediate 2", "an adduct"], "is_a_saddle": true, "energy_kJ_per_mol": 46.8, "changing_bonds_ang": ["O–H 1.24", "O–H 1.05", "O–H 1.17", "O–H 1.47"]}, {"between": ["intermediate 1", "a side reaction's product"], "is_a_saddle": true, "energy_kJ_per_mol": 51.2, "changing_bonds_ang": ["Si–Cl 2.43", "O–H 1.24", "O–H 1.17"]}, {"between": ["an adduct", "a side reaction's product"], "is_a_saddle": true, "energy_kJ_per_mol": 63.5, "changing_bonds_ang": ["O–H 1.16"]}, {"between": ["intermediate 1", "an adduct"], "is_a_saddle": true, "energy_kJ_per_mol": 65.0, "changing_bonds_ang": ["O–H 1.22", "O–H 1.19"]}, {"between": ["the reactants' complex", "an adduct"], "is_a_saddle": true, "energy_kJ_per_mol": 74.8, "changing_bonds_ang": ["Si–O 1.89", "O–H 1.21", "O–H 1.55", "O–H 1.02", "O–H 1.21"]}, {"between": ["intermediate 3", "an adduct"], "is_a_saddle": true, "energy_kJ_per_mol": 100.6, "changing_bonds_ang": ["O–H 2.40"]}]}, "starts_in_the_search": 27157, "doubts": ["Some of these results are doubtful; see the notes after them."], "series": ["Si(OSiH₃)₂R–OSiH₃, in which what changes is the group R on the centre", "Si(OSiH₃)₂Cl–OSiH₃ with each etchant"], "structures_ang": {"the separate cluster": ["Si -2.147 -0.123 1.710", "O -0.904 -0.178 0.624", "Si 0.536 0.230 0.038", "Cl 1.531 1.336 1.479", "O 0.398 1.128 -1.287", "Si -0.341 2.349 -2.125", "O 1.414 -1.072 -0.302", "Si 2.034 -2.541 0.139", "H -3.301 0.547 1.069", "H -2.501 -1.512 2.077", "H -1.717 0.632 2.909", "H 0.199 3.647 -1.661", "H -0.042 2.149 -3.559", "H -1.802 2.292 -1.888", "H 2.637 -3.148 -1.068", "H 3.063 -2.338 1.184", "H 0.944 -3.398 0.659"], "the reactants' complex": ["Si 2.127 1.655 1.984", "O 1.068 0.406 2.313", "Si -0.509 0.045 2.193", "Cl -1.267 -0.030 4.121", "O -1.308 1.176 1.387", "Si -2.309 2.472 1.184", "O -0.679 -1.399 1.534", "Si -1.169 -2.956 1.306", "O 0.408 0.847 -4.346", "O 1.133 0.430 -0.773", "P 1.346 -0.879 -1.449", "O 1.895 -0.752 -2.919", "O 2.434 -1.802 -0.813", "O 0.035 -1.750 -1.509", "O -2.190 -0.423 -1.675", "O 2.621 -1.969 1.756", "O -0.745 1.866 -2.070", "H 2.552 2.218 3.287", "H 3.297 1.097 1.281", "H 1.453 2.701 1.189", "H -2.873 2.862 2.497", "H -1.524 3.589 0.615", "H -3.396 2.085 0.258", "H -1.757 -3.453 2.573", "H 0.005 -3.777 0.943", "H -2.188 -2.995 0.236", "H -0.257 0.367 -4.863", "H -0.096 1.304 -3.629", "H -1.868 0.503 -1.780", "H 2.061 -1.256 2.120", "H 2.459 -1.873 0.204", "H -0.840 -1.233 -1.552", "H -2.672 -0.436 -0.834", "H 2.257 -2.793 2.116", "H -0.022 1.497 -1.500", "H 1.330 -0.154 -3.517", "H -0.812 2.810 -1.870"], "saddle 1": ["Si 2.536 2.688 -3.005", "O 1.720 1.780 -1.888", "Si 0.957 0.374 -1.660", "Cl 1.124 -0.422 -3.676", "O 1.781 -0.801 -0.882", "Si 3.323 -1.063 -0.316", "O -0.644 0.314 -1.498", "Si -2.057 -0.101 -2.250", "O 0.739 1.264 0.423", "O -2.596 0.211 1.890", "P -1.615 -1.012 1.907", "O -0.176 -0.630 2.016", "O -1.945 -1.856 0.631", "O -2.127 -1.908 3.089", "O -1.918 -0.919 5.492", "O -1.729 2.399 0.816", "O 0.042 -3.026 -0.515", "H 1.642 3.029 -4.134", "H 2.970 3.921 -2.312", "H 3.717 1.942 -3.498", "H 3.639 -0.067 0.733", "H 4.284 -0.937 -1.435", "H 3.343 -2.432 0.239", "H -2.090 -1.556 -2.515", "H -3.163 0.288 -1.352", "H -2.171 0.641 -3.527", "H 0.475 0.558 1.080", "H 1.531 1.699 0.776", "H -2.267 1.064 1.435", "H -2.040 -1.503 4.014", "H -1.159 -2.333 0.186", "H -1.052 -0.503 5.633", "H -2.561 -0.207 5.638", "H -0.812 2.147 0.554", "H -2.183 2.626 -0.010", "H -0.213 -3.354 -1.392", "H 0.695 -2.317 -0.688"], "intermediate 1": ["Si -2.717 -0.075 1.270", "O -1.289 0.227 0.503", "Si 0.215 0.811 0.661", "Cl -0.205 1.272 2.995", "O 0.601 2.372 0.434", "Si 0.696 3.853 1.157", "O 1.392 -0.247 1.121", "Si 2.777 -0.151 2.035", "O 0.143 -2.789 1.494", "O -1.173 -4.012 -2.521", "P -1.149 -2.613 -1.776", "O -1.617 -2.996 -0.342", "O -2.293 -1.789 -2.447", "O 0.184 -1.943 -1.822", "O 0.512 0.491 -1.121", "O -1.941 0.754 -2.623", "O 2.796 1.366 -1.990", "H -3.645 -0.586 0.236", "H -2.546 -1.095 2.329", "H -3.278 1.168 1.844", "H 1.696 3.855 2.247", "H -0.626 4.281 1.666", "H 1.135 4.789 0.095", "H 2.555 -0.793 3.350", "H 3.174 1.263 2.204", "H 3.829 -0.887 1.297", "H 0.596 -1.930 1.365", "H -0.279 -2.723 2.365", "H -0.961 -3.974 -3.470", "H -0.910 -2.919 0.403", "H -2.168 -0.772 -2.491", "H 0.413 -0.484 -1.407", "H 1.397 0.838 -1.474", "H -1.109 0.914 -2.134", "H -2.620 1.244 -2.132", "H 2.891 2.320 -1.833", "H 3.523 0.960 -1.489"], "saddle 2": ["Si 1.644 -1.900 3.791", "O 1.181 -1.585 2.238", "Si 0.875 -0.392 1.156", "Cl 1.292 1.210 2.777", "O 2.049 0.241 0.219", "Si 3.074 0.050 -1.051", "O 0.455 -1.670 -0.059", "Si 0.428 -3.326 0.221", "O -0.675 0.239 0.979", "O -1.277 1.298 -2.998", "P -1.454 -0.089 -2.310", "O -0.116 -0.813 -2.228", "O -2.495 -0.854 -3.210", "O -2.122 0.020 -0.939", "O -3.342 2.510 -0.304", "O 0.246 2.874 -1.653", "O -1.733 2.395 1.894", "H 0.654 -1.377 4.760", "H 1.698 -3.378 3.898", "H 2.985 -1.341 4.073", "H 4.451 0.334 -0.582", "H 3.013 -1.329 -1.589", "H 2.708 1.019 -2.111", "H -0.011 -3.905 -1.070", "H -0.547 -3.669 1.277", "H 1.776 -3.831 0.556", "H -0.975 1.105 1.429", "H -3.064 1.625 -0.618", "H -0.654 1.945 -2.504", "H 0.178 -1.283 -1.167", "H -2.350 2.565 1.138", "H 1.173 2.819 -1.939", "H -4.289 2.426 -0.118", "H 0.005 3.809 -1.754", "H -1.405 0.082 0.014", "H -1.133 3.156 1.924", "H -2.242 -0.978 -4.142"], "intermediate 2": ["Si 1.823 -1.328 3.818", "O 1.255 -1.140 2.279", "Si 0.953 -0.043 1.105", "Cl 1.743 1.702 2.451", "O 2.074 0.267 -0.038", "Si 3.234 1.336 -0.511", "O 0.299 -1.446 0.083", "Si -0.017 -3.026 0.605", "O -0.529 0.677 0.997", "O -1.629 1.529 -2.822", "P -1.747 0.109 -2.196", "O -0.444 -0.638 -2.140", "O -2.827 -0.561 -3.096", "O -2.380 0.223 -0.760", "O -3.090 -3.109 -2.734", "O -0.342 3.318 -1.538", "O -0.947 3.327 1.168", "H 1.000 -0.567 4.784", "H 1.713 -2.776 4.112", "H 3.241 -0.913 3.912", "H 2.661 2.695 -0.670", "H 4.361 1.369 0.448", "H 3.724 0.861 -1.826", "H -0.691 -3.653 -0.554", "H -0.919 -2.997 1.772", "H 1.248 -3.720 0.907", "H -0.619 1.640 1.214", "H -2.841 -3.618 -3.523", "H -1.090 2.226 -2.285", "H 0.000 -1.158 -0.887", "H -0.356 3.837 1.744", "H -0.544 3.342 -0.572", "H -2.464 -3.395 -2.048", "H 0.620 3.213 -1.598", "H -1.696 0.372 -0.027", "H -1.846 3.616 1.396", "H -2.929 -1.569 -2.970"], "saddle 3": ["Si 2.697 -1.667 0.211", "O 1.205 -1.493 0.924", "Si -0.353 -1.672 0.484", "Cl -0.989 -2.959 2.094", "O -0.695 -2.628 -0.776", "Si -1.259 -4.127 -1.194", "O 0.332 -0.362 -1.272", "Si -0.080 -0.661 -2.855", "O 0.927 0.600 3.106", "O 1.260 1.942 -0.534", "P 0.369 2.753 0.350", "O 0.257 4.261 -0.030", "O 0.846 2.832 1.836", "O -1.114 2.209 0.318", "O -1.839 0.162 3.337", "O -0.073 4.795 -2.538", "O -1.331 -0.390 0.766", "H 2.588 -2.536 -0.981", "H 3.236 -0.342 -0.158", "H 3.578 -2.298 1.220", "H -0.382 -5.173 -0.620", "H -2.646 -4.300 -0.706", "H -1.228 -4.189 -2.671", "H -1.544 -0.837 -2.989", "H 0.617 -1.871 -3.342", "H 0.349 0.514 -3.654", "H 0.904 1.933 2.334", "H -0.017 0.428 3.323", "H 0.706 0.540 -1.024", "H 0.124 4.456 -1.021", "H 1.172 -0.111 2.484", "H -2.364 0.964 3.490", "H -2.198 -0.503 3.946", "H 0.655 4.432 -3.069", "H -0.872 4.369 -2.890", "H -1.192 1.212 0.399", "H -1.646 -0.282 1.704"], "the products' complex": ["Si -3.536 -0.445 1.252", "O -2.566 -0.597 -0.073", "Si -1.654 -0.185 -1.318", "Cl -2.912 0.395 -2.867", "O -0.785 -1.428 -1.852", "Si 0.186 -2.145 -2.984", "O 0.340 -1.589 1.122", "Si -0.049 -3.185 0.897", "O 2.322 -0.153 0.109", "O 0.164 2.496 3.746", "P 0.290 1.660 2.536", "O -0.493 0.305 2.654", "O 1.800 1.324 2.237", "O -0.285 2.422 1.272", "O 1.670 3.848 -0.340", "O 1.654 1.604 -1.828", "O -0.721 1.080 -0.916", "H -3.068 -1.388 2.289", "H -3.489 0.948 1.749", "H -4.920 -0.787 0.849", "H -0.208 -3.566 -3.092", "H 1.594 -2.033 -2.544", "H 0.004 -1.460 -4.285", "H 0.677 -3.713 -0.281", "H 0.344 -3.961 2.100", "H -1.510 -3.305 0.706", "H 3.218 -0.520 0.053", "H 2.187 0.402 -0.700", "H 2.483 4.021 0.159", "H -0.195 -0.461 2.057", "H 2.011 0.781 1.415", "H 1.039 3.499 0.322", "H 1.100 -1.163 0.640", "H 1.889 1.697 -2.763", "H 1.784 2.490 -1.394", "H 0.149 1.255 -1.393", "H -0.513 1.858 0.470"], "intermediate 3": ["Si 2.700 1.212 1.414", "O 1.189 0.781 1.928", "Si -0.078 -0.050 1.328", "Cl -1.136 0.212 3.552", "O -1.359 0.775 0.713", "Si -2.969 1.025 1.049", "O -0.170 -1.667 1.563", "Si -1.063 -2.813 2.360", "O 1.617 2.104 -2.609", "O 0.697 -0.213 -0.264", "P 0.559 -1.049 -1.537", "O 1.420 -0.390 -2.638", "O 1.050 -2.501 -1.333", "O -0.912 -1.195 -1.993", "O -1.987 0.826 -3.050", "O 2.436 -2.885 0.761", "O -0.732 2.564 -1.380", "H 3.359 1.878 2.560", "H 3.483 0.016 1.021", "H 2.622 2.155 0.274", "H -3.156 2.144 1.997", "H -3.569 1.401 -0.254", "H -3.613 -0.210 1.540", "H -0.603 -2.979 3.755", "H -0.813 -4.076 1.623", "H -2.507 -2.501 2.312", "H 0.796 2.382 -2.124", "H 2.356 2.371 -2.039", "H -1.630 1.577 -2.513", "H 1.814 -2.483 1.394", "H 1.667 -2.670 -0.521", "H -1.371 -0.364 -2.431", "H -2.946 0.830 -2.899", "H 3.222 -2.314 0.787", "H -0.848 2.002 -0.584", "H 1.521 0.659 -2.626", "H -1.046 3.448 -1.136"]}, "notes_on_the_results": {"doubts": ["For saddle 2: a further imaginary mode of 347i cm⁻¹ remained, though it was pushed along that mode and relaxed again."]}, "run_times": ["search by a learned potential (OrbMol-v2) plus a model of solvation, 3 runs (37 atoms): 877 to 1,049 s each on 32 vCPUs (AMD EPYC, Intel Xeon).", "convergence of saddles, with the descents to their ends, by B3LYP-D4 in C-PCM water, in PySCF, 17 runs (37 atoms): 235 to 3,225 s each on 16 vCPUs (AMD EPYC, Intel Xeon).", "relaxation of the lowest candidates by B3LYP-D4 in C-PCM water, in PySCF, 8 runs (37 atoms): 478 to 1,378 s each on 16 vCPUs (AMD EPYC).", "vibrations by B3LYP-D4 in C-PCM water, in PySCF, 16 runs (37 atoms): 867 to 2,489 s each on 32 vCPUs (AMD EPYC, Intel Xeon).", "def2-TZVPD single points in PySCF, in four functionals in SMD water, and in ωB97M-V also in C-PCM and a vacuum, 12 runs (37 atoms): 792 to 2,164 s each on 16 vCPUs (AMD EPYC, Intel Xeon).", "search by a learned potential (OrbMol-v2) plus a model of solvation, 3 runs (14 to 20 atoms): 133 to 636 s each on 16 vCPUs (AMD EPYC, Intel Xeon).", "relaxation of the lowest candidates by B3LYP-D4 in C-PCM water, in PySCF, 3 runs (14 to 20 atoms): 153 to 188 s each on 8 vCPUs (AMD EPYC).", "vibrations by B3LYP-D4 in C-PCM water, in PySCF, 3 runs (14 to 20 atoms): 212 to 343 s each on 16 vCPUs (AMD EPYC).", "search by a learned potential (OrbMol-v2) plus a model of solvation, 2 runs (3 to 6 atoms): 10 to 18 s each on 4 vCPUs (AMD EPYC).", "relaxation of the lowest candidates by B3LYP-D4 in C-PCM water, in PySCF, 2 runs (3 to 6 atoms): 17 s each on 4 vCPUs (AMD EPYC).", "vibrations by B3LYP-D4 in C-PCM water, in PySCF, 2 runs (3 to 6 atoms): 7 to 21 s each on 4 vCPUs (AMD EPYC).", "def2-TZVPD single points in PySCF, in four functionals in SMD water, and in ωB97M-V also in C-PCM and a vacuum, 5 runs (3 to 20 atoms): 18 to 464 s each on 4 vCPUs (AMD EPYC, Intel Xeon)."]}